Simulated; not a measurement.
{"formula": "La3Cu2Si4", "space_group": "C2/m", "property": "Bader charges", "method": {"name": "r²SCAN, with Bader's analysis of the density", "program": "our DFT code", "known_error": "In our tests on over 100 crystals, our DFT code's and VASP's mean charges of an element differed by 0.01 e in the median, and by about 0.3 e at most, in perchlorates, where our DFT code's match a calculation with all the electrons."}, "notes": ["Sites are numbered by element in the order of the structure's list, and are given only where an element's atoms differ by 0.05 e or more.", "A Bader charge is not an oxidation state: in a salt it's usually smaller, and in an alloy it also counts how the atoms share the space.", "Our own script averages the atoms' charges, and gives any maximum of the density on a bond between two like atoms of a non-metal or metalloid to those atoms.", "Electrons between the atoms, as in an electride, count as an atom's unless the density has a maximum there."], "caution": "The crystal's structure or ground state is in some doubt; see the notes after the results.", "values": {"mean_charges_e": {"La": 1.38, "Cu": -0.53, "Si": -0.78}, "charges_of_unlike_sites_e": {"La1": 1.44, "La2": 1.36, "Si1": -0.71, "Si2": -0.84}, "mean_basin_volumes_Å3": {"La": 22.4, "Cu": 16.3, "Si": 22.0}}, "structure": {"cell": {"a": 11.487, "b": 4.119, "c": 8.518, "beta": 111.18}, "sites": [["La", "2a", 0, 0, 0], ["La", "4i", 0.3915, 0, 0.326], ["Cu", "4i", 0.3183, 0, 0.6855], ["Si", "4i", 0.1348, 0, 0.4089], ["Si", "4i", 0.2733, 0, 0.9388]], "relaxed_in": "r²SCAN", "starting_structure": "a calculated one from the Alexandria database"}, "ground_state": {"method": "r²SCAN", "program": "our DFT code", "energy_above_hull_meV_per_atom": 112, "magnetic_order": "none"}, "notes_on_the_results": {"notes": ["The remaining notes are on the crystal's structure and ground state.", "The crystal lies 112 meV per atom above another structure of this formula, one from Alexandria in space group C2/m too but with its atoms arranged differently."]}, "run_times": {"this_property": ["Our DFT code, r²SCAN single point with Bader charges (9 atoms, 480 k-points): 11 s on 16 vCPUs (Intel Xeon)."]}}